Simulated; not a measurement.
{"formula": "K2Fe3(P2O7)2·2H2O", "space_group": "P2_1/c", "property": "orbital make-up of the electronic states", "method": {"name": "r²SCAN+U (U = 2.5 eV on Fe), with Löwdin's projections of the states", "program": "our DFT code", "known_error": "In our tests on eleven compounds of Cr to Ni, VASP's U, which acts on other orbitals than our DFT code's, gave the d states 1 to 9 points more of the valence edge, in one made the lowest empty state another band's, and moved the d states' centre up by up to 0.4 eV and the anion's p down by up to 0.6 in the five where those were compared, while another choice of orbitals often changes a share by 10 to 60% of itself."}, "notes": ["Our DFT code projects the states on free atoms' orbitals, made orthogonal by Löwdin's method, and our own script averages over energy, so counts and shares are approximate.", "A shell's centre is the mean energy of the middle 80% of its filled states, over all its element's atoms, and its marks are the means around their 10% and 90% points. Its count includes its share of the bonds, so a formally empty shell has one too.", "Energies are from the valence-band top, and states are counted down to −12 eV, or −17 for K 3p. A shell may have gaps between its marks, so its centre is a mean and needn't be a level. Weight in a distant band can pull a mark far out, and the centre too.", "The U lowers the filled states of the shell that it acts on and raises the empty ones, so these figures depend on its size.", "The shares of the highest filled and the lowest empty state are means over any states that are degenerate with them. Those within 0.3 eV can differ, since a flatter band nearby can outweigh that state.", "The rest of the states lies in shells that aren't named, such as most elements' outer s, or in no orbital, as between the atoms. Most metals' empty p shells aren't projected on, so their neighbours' counts and shares take in part of that weight.", "The remaining notes are on the crystal's structure and ground state.", "In our tests on oxides, the gap in r²SCAN with a U missed measured ones by 0.5 eV on average, and was about as often too wide as too narrow.", "r²SCAN+U can choose the wrong magnetic order, or give one to a crystal that really has none."], "caution": "Some of these results are doubtful; see the notes after them.", "structure": {"cell": {"a": 9.095, "b": 8.207, "c": 9.347, "beta": 97.94}, "sites": [["K", "4e", 0.4229, 0.2285, 0.0192], ["Fe", "2a", 0, 0, 0], ["Fe", "4e", 0.1388, 0.6427, 0.9981], ["H", "4e", 0.2193, 0.0362, 0.7298], ["H", "4e", 0.3806, 0.5045, 0.2078], ["P", "4e", 0.0988, 0.1988, 0.2896], ["P", "4e", 0.3041, 0.5638, 0.7319], ["O", "4e", 0.0078, 0.2039, 0.1404], ["O", "4e", 0.0353, 0.079, 0.389], ["O", "4e", 0.1344, 0.1366, 0.8601], ["O", "4e", 0.1848, 0.6254, 0.6128], ["O", "4e", 0.2596, 0.1261, 0.2636], ["O", "4e", 0.2798, 0.4952, 0.1547], ["O", "4e", 0.3053, 0.6526, 0.8747], ["O", "4e", 0.4553, 0.5493, 0.6849]], "relaxed_in": "r²SCAN+U (U = 2.5 eV on Fe)", "starting_structure": "a measured one from the Crystallography Open Database"}, "values": {"filled_shells": {"K 3p": {"electrons_per_atom": 6.0, "centre_eV": -13.29, "lower_mark_eV": -13.3, "upper_mark_eV": -13.2}, "Fe 3d": {"electrons_per_atom": 6.2, "centre_eV": -3.38, "lower_mark_eV": -6.3, "upper_mark_eV": -0.4}, "H 1s": {"electrons_per_atom": 0.4, "centre_eV": -8.76, "lower_mark_eV": -9.5, "upper_mark_eV": -6.2}, "P 3p": {"electrons_per_atom": 1.1, "centre_eV": -7.21, "lower_mark_eV": -10.5, "upper_mark_eV": -4.2}, "O 2p": {"electrons_per_atom": 5.1, "centre_eV": -5.03, "lower_mark_eV": -8.6, "upper_mark_eV": -2.6}}, "shares_within_0.3_eV_of_the_valence_band_top_percent": {"Fe 3d": 94, "O 2p": 6, "the rest": 1}, "shares_within_0.3_eV_of_the_conduction_band_bottom_percent": {"Fe 3d": 93, "O 2p": 2, "P 3p": 1, "the rest": 3}, "shares_of_the_highest_filled_state_percent": {"Fe 3d": 95, "O 2p": 4}, "shares_of_the_lowest_empty_state_percent": {"Fe 3d": 85, "O 2p": 2, "P 3p": 1, "the rest": 11}}, "ground_state": {"method": "r²SCAN+U", "program": "our DFT code", "energy_above_hull_meV_per_atom": 0, "magnetic_order": "antiferromagnetic"}, "notes_on_the_results": {"notes": ["What a shell has below the lowest energy that is counted, as in the 2s bands of N, O and F, is left out, so its count can be short. That limit may run through a band here, so the marks and centres of P 3p may depend on it.", "The highest energy at which K 3p holds most of the states is −13.21 eV, and the next band begins 1.45 eV above that.", "The remaining notes are on the crystal's structure and ground state.", "The electrons with a U may settle in several states, and this is the lowest that a search found in this cell."]}, "run_times": {"this_property": ["Our DFT code, r²SCAN+U single point with density of states (58 atoms, 3×3×3 k-mesh, 252-point k-mesh for the density of states, spin-polarised): 8.6 min on 16 vCPUs (AMD EPYC)."]}}